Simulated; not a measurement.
{"formula": "CdBeO2", "space_group": "I-42d", "property": "elastic stiffness", "method": {"name": "r²SCAN, from the stresses under strains of about 1% with the atoms relaxed, at 0 K", "program": "dft", "known_error": "In our tests of r²SCAN on semiconductors and insulators without moments, the bulk modulus was typically 6% from the measured one (167 crystals), and the shear modulus 4%, mostly too high (57)."}, "notes": ["The constants are the independent ones, in Voigt's notation, with x along a and y in the plane of a and b.", "The first three moduli are a polycrystal's, as Hill's means of Reuss's and Voigt's bounds, and they give the sound speeds and the Debye temperature. The hydrostatic bulk modulus is a single crystal's, in the limit of zero pressure. The minimum conductivity is Cahill's estimate of what vibrations alone would carry in the same solid fully disordered, at high temperature, and isn't the crystal's.", "An elastically stable crystal can still have unstable vibrations.", "The remaining notes are on the crystal's structure and ground state.", "The gap of an oxide of Zn, Cd, In or tetravalent Sn in r²SCAN is often half the real one."], "values": {"bulk_modulus_GPa": 154, "shear_modulus_GPa": 61.1, "young_modulus_GPa": 162, "poisson_ratio": 0.32, "elastically_stable": true, "elastic_constants_GPa": {"C11": 262, "C12": 125, "C13": 134, "C33": 148, "C44": 94.4, "C66": 67.4}, "density_g_per_cm3": 6.15, "hydrostatic_bulk_modulus_GPa": 145, "bulk_modulus_bounds_GPa": [145, 162], "shear_modulus_bounds_GPa": [52.4, 69.9], "universal_anisotropy_index": 1.8, "bulk_over_shear_modulus": 2.51, "young_moduli_along_x_y_z_GPa": [141, 141, 56.1], "linear_compressibilities_along_x_y_z_per_TPa": [0.67, 0.67, 5.54], "longitudinal_sound_speed_km_per_s": 6.18, "transverse_sound_speed_km_per_s": 3.15, "mean_sound_speed_km_per_s": 3.53, "debye_temperature_K": 483, "minimum_lattice_thermal_conductivity_W_per_m_K": 1.5}, "structure": {"cell": {"a": 4.648, "c": 7.667}, "sites": [["Cd", "4a", 0, 0, 0], ["Be", "4b", 0, 0, 0.5], ["O", "8d", 0.3496, 0.25, 0.125]], "relaxed_in": "r²SCAN", "starting_structure": "a calculated one from the Alexandria database"}, "ground_state": {"method": "r²SCAN", "program": "dft", "energy_above_hull_meV_per_atom": 108, "magnetic_order": "none"}, "run_times": {"this_property": ["r²SCAN relaxation in a fixed cell for the elastic constants (8 atoms, 245 k-points, 4 steps): 8 s on 16 vCPUs (AMD EPYC).", "r²SCAN relaxation in a fixed cell for the elastic constants, 4 runs (8 atoms, 245 k-points): from 3 s (1 step) to 20 s (5 steps) on 4 vCPUs, summing to 50 s.", "Together these used 5.5 vCPU-minutes."]}}